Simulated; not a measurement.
{"material": "amorphous Hf₀.₇Ti₀.₃O₁.₄₅N₀.₃₆ on monolayer WSe₂", "family": "amorphous insulators on monolayer channels", "design": {"channel": "WSe2", "host": "Hf", "guest": "Ti", "share": 0.3, "nitrogen": 0.2}, "what": "one periodic stack of amorphous Hf₀.₇Ti₀.₃O₁.₄₅N₀.₃₆ and monolayer WSe₂, with two interfaces", "formula": "Hf30Ti13W12H8N16O66Se24", "method": "A stack is periodic, with one perfect trigonal prismatic sheet of 12 formula units between the two faces of a film of the insulator. The film was melted and quenched alone by the learned potential PET-MAD, with every mass set to 25 u, and four hydrogens on each face, which extra anions balance (two H₂O in an oxide). Restraints kept it within 21 Å, the anions apart, and each hydrogen on an anion near its face. That potential, with D3's dispersion, laid the sheet on the film and set the stack's height. Then r²SCAN+rVV10 relaxed its atoms for up to about eight steps at Γ, and r²SCAN at one other k-point lined up the sheet and the film's middle by the potentials at their atoms. The insulator's edges are medians over 6 cells of the glass alone, which PET-MAD quenched and r²SCAN relaxed. They are from PBE0 with 1/ε∞ of exact exchange, in one snapshot of PET-MAD's zero-point and 300 K vibrations. The sheet is cut from the 2H crystal, as r²SCAN+rVV10 relaxes that. Its edges are the free sheet's in HSE06, each moved as spin–orbit coupling moves r²SCAN's. The code is our DFT code, but for the crystal, the spin–orbit shifts and the glass's ε∞, which are VASP's.", "check_against_measurements": {"summary": "This method failed its check, against 20 barriers for holes by photoemission on MoS₂ and WS₂ of one or more layers. A change of insulator was 1.31 eV off (root mean square), where 0.5 was allowed and predicting no change gives 1.28. The values were 1.0 eV off, and the worst, one each of TiO₂ and ZnO, 2.5 eV. Three changes of channel on silica were 0.95 eV off, against 0.57. Six conduction edges by internal photoemission were from 0.4 eV too low to 1.4 eV too high. These figures are from before hydrogen was tethered to the anions in the melt. The channel's gap, which the barrier for electrons subtracts, is unchecked, as are the density, the permittivity and the bonds.", "properties": {}}, "caveats": ["The barriers rest on the dipoles of the film's faces, which the potential and the assumed amount of hydrogen set, and the standard errors leave that out. The potential feels no long-range field, and nothing keeps a film unpolarised. So a stack's barriers are for the film's middle, between faces whose own can differ by 2 eV. An insulator that is grown on a sheet may meet it quite differently, and its screening of the sheet's gap isn't included.", "A stack has a gap if r²SCAN gives it over 0.3 eV at its one k-point. The others are averaged in, and the mean is unsound if they are the majority.", "By our own rule, a cell is partly crystallised if its cations' strongest Bragg peak is over half a perfect crystal's. Glassy ones have 0.15 to 0.4 of it, and some lie between.", "The hybrid's gaps of these glasses can miss those of real films by about 2 eV either way. Silica's is 9.9 eV against a measured 8.9 (Afanas'ev and Stesmans, 2000).", "The quick quench leaves defects in some films, such as molecules of water, or silicon with under four anions."], "this_stack": {"electron_barrier_ev": 0.498, "hole_barrier_ev": 1.835, "r2scan_gap_at_one_k_point_ev": 1.772}, "mean_of_all_stacks": {"electron_barrier_ev": 0.679, "hole_barrier_ev": 1.654, "percent_with_a_gap": 100.0}, "partly_crystallised": false, "strongest_bragg_peak_of_the_cations": 0.421, "closest_pair_across_without_hydrogen": {"atoms": "Se–O", "angstrom": 3.0}, "hydrogens_on_no_anion": 0, "oxygens_with_two_or_more_hydrogens": 0, "quench_ps": 14.4, "structure_from_learned_potential": {"lattice_angstrom": [[11.424, 0.0, 0.0], [-5.712, 9.894, 0.0], [0.0, 0.0, 25.017]], "sites_fractional": [["W", 0.1516, 0.6475, 0.0588], ["Se", 0.8175, 0.313, 0.993], ["Se", 0.8184, 0.3134, 0.1264], ["W", 0.3178, 0.9803, 0.0594], ["Se", 0.983, 0.647, 0.9932], ["Se", 0.9855, 0.6475, 0.1256], ["W", 0.1512, 0.1463, 0.0601], ["Se", 0.818, 0.8155, 0.9942], ["Se", 0.8181, 0.8135, 0.1266], ["W", 0.3183, 0.4817, 0.0596], ["Se", 0.9831, 0.1449, 0.9943], ["Se", 0.9846, 0.1476, 0.1263], ["W", 0.4842, 0.8138, 0.0595], ["Se", 0.1513, 0.4796, 0.9926], ["Se", 0.1513, 0.4815, 0.1254], ["W", 0.4854, 0.3123, 0.0608], ["Se", 0.1513, 0.9814, 0.9926], ["Se", 0.1518, 0.9805, 0.1264], ["W", 0.6509, 0.6471, 0.0601], ["Se", 0.3202, 0.3141, 0.9948], ["Se", 0.3185, 0.3145, 0.1258], ["W", 0.8164, 0.9801, 0.0607], ["Se", 0.4855, 0.6473, 0.993], ["Se", 0.4842, 0.6475, 0.1263], ["W", 0.6511, 0.1464, 0.0599], ["Se", 0.3185, 0.8142, 0.9923], ["Se", 0.3171, 0.8133, 0.1257], ["W", 0.8176, 0.4793, 0.06], ["Se", 0.485, 0.147, 0.9932], ["Se", 0.484, 0.1451, 0.1267], ["W", 0.9854, 0.8152, 0.0598], ["Se", 0.65, 0.4782, 0.9947], ["Se", 0.652, 0.4808, 0.1268], ["W", 0.9843, 0.3137, 0.0595], ["Se", 0.6517, 0.9803, 0.9933], ["Se", 0.6494, 0.9797, 0.1268], ["N", 0.8252, 0.2782, 0.7403], ["O", 0.8213, 0.2564, 0.4069], ["O", 0.3286, 0.8747, 0.7471], ["O", 0.9218, 0.2058, 0.3112], ["Hf", 0.8485, 0.3123, 0.6579], ["O", 0.0122, 0.3101, 0.6298], ["O", 0.369, 0.5175, 0.8404], ["O", 0.4954, 0.6204, 0.5385], ["Hf", 0.3289, 0.2672, 0.5986], ["Hf", 0.8158, 0.1323, 0.7962], ["Hf", 0.5272, 0.6002, 0.6198], ["O", 0.9286, 0.4912, 0.6064], ["Hf", 0.9985, 0.0582, 0.8575], ["Hf", 0.0486, 0.5339, 0.5403], ["N", 0.5265, 0.4193, 0.5941], ["O", 0.1671, 0.6218, 0.3856], ["O", 0.8418, 0.485, 0.4107], ["O", 0.2609, 0.1875, 0.6746], ["O", 0.16, 0.2192, 0.5399], ["O", 0.7104, 0.6342, 0.8962], ["O", 0.5669, 0.1419, 0.4987], ["O", 0.3715, 0.1112, 0.6115], ["O", 0.3685, 0.9506, 0.5416], ["O", 0.8893, 0.6652, 0.6495], ["O", 0.6339, 0.0781, 0.3168], ["Ti", 0.3192, 0.6666, 0.3401], ["Ti", 0.3289, 0.5843, 0.507], ["O", 0.3289, 0.3372, 0.345], ["O", 0.3641, 0.8416, 0.3279], ["Ti", 0.1637, 0.1679, 0.7423], ["O", 0.6027, 0.9674, 0.5568], ["Hf", 0.7991, 0.6094, 0.7275], ["Ti", 0.4122, 0.7982, 0.6898], ["N", 0.6728, 0.6285, 0.4571], ["O", 0.0097, 0.8844, 0.8449], ["O", 0.7243, 0.1069, 0.6422], ["Hf", 0.5385, 0.4551, 0.5056], ["O", 0.8312, 0.9422, 0.5649], ["Hf", 0.713, 0.3159, 0.4628], ["O", 0.9037, 0.8394, 0.4835], ["Hf", 0.8744, 0.6637, 0.4385], ["Hf", 0.9787, 0.9531, 0.3925], ["O", 0.899, 0.3743, 0.4965], ["O", 0.8132, 0.9203, 0.6715], ["Hf", 0.9883, 0.5144, 0.7836], ["Hf", 0.511, 0.9278, 0.4815], ["Hf", 0.6668, 0.8023, 0.7309], ["O", 0.1696, 0.0004, 0.7464], ["Hf", 0.7294, 0.4834, 0.6036], ["O", 0.0799, 0.0743, 0.3349], ["O", 0.6491, 0.1614, 0.8233], ["O", 0.2794, 0.2566, 0.7919], ["O", 0.0164, 0.0929, 0.4518], ["O", 0.2742, 0.169, 0.4321], ["Hf", 0.544, 0.0922, 0.5925], ["O", 0.829, 0.7565, 0.3769], ["O", 0.4831, 0.1477, 0.7456], ["O", 0.3127, 0.9703, 0.8426], ["Hf", 0.0039, 0.4429, 0.4229], ["N", 0.4579, 0.7057, 0.7422], ["O", 0.6014, 0.0156, 0.4101], ["O", 0.4467, 0.8212, 0.8437], ["Hf", 0.6525, 0.7602, 0.4], ["N", 0.1325, 0.2466, 0.8851], ["O", 0.1916, 0.8728, 0.6553], ["Ti", 0.7121, 0.7633, 0.5108], ["O", 0.3453, 0.7329, 0.4737], ["N", 0.1683, 0.3189, 0.2418], ["N", 0.7693, 0.7343, 0.7785], ["Hf", 0.0184, 0.0176, 0.5268], ["N", 0.0023, 0.1295, 0.7837], ["Ti", 0.762, 0.1048, 0.3628], ["O", 0.2526, 0.6598, 0.6641], ["O", 0.6876, 0.2841, 0.6021], ["O", 0.0659, 0.8267, 0.4049], ["O", 0.1097, 0.7242, 0.5765], ["O", 0.2445, 0.5447, 0.289], ["O", 0.4362, 0.1447, 0.3448], ["N", 0.0129, 0.6928, 0.7418], ["Ti", 0.4689, 0.0061, 0.3601], ["O", 0.1865, 0.5551, 0.7956], ["Hf", 0.1478, 0.8541, 0.8], ["O", 0.7989, 0.9598, 0.3745], ["O", 0.719, 0.4193, 0.6876], ["N", 0.0496, 0.644, 0.4736], ["Ti", 0.2054, 0.9031, 0.5803], ["O", 0.6676, 0.9682, 0.7613], ["Hf", 0.187, 0.3655, 0.8171], ["O", 0.1424, 0.4485, 0.4813], ["Hf", 0.6713, 0.2993, 0.7641], ["N", 0.0344, 0.6628, 0.8455], ["O", 0.0526, 0.9407, 0.5956], ["O", 0.8263, 0.0474, 0.8664], ["Hf", 0.0699, 0.668, 0.6645], ["O", 0.9697, 0.3434, 0.834], ["N", 0.6349, 0.8413, 0.4689], ["N", 0.3568, 0.9579, 0.4318], ["O", 0.4593, 0.9762, 0.6584], ["Hf", 0.3305, 0.046, 0.6938], ["O", 0.172, 0.3502, 0.7305], ["Ti", 0.3719, 0.6611, 0.8089], ["Hf", 0.1809, 0.2891, 0.4599], ["O", 0.3311, 0.4434, 0.6303], ["Ti", 0.1854, 0.7704, 0.4296], ["O", 0.1783, 0.9821, 0.5124], ["O", 0.0981, 0.3332, 0.3924], ["O", 0.721, 0.453, 0.5177], ["O", 0.4722, 0.6769, 0.3652], ["O", 0.5524, 0.3414, 0.4327], ["O", 0.3668, 0.4468, 0.4689], ["Hf", 0.1739, 0.446, 0.6668], ["N", 0.7227, 0.6689, 0.5762], ["Hf", 0.8654, 0.8173, 0.6233], ["N", 0.5533, 0.7957, 0.6452], ["Ti", 0.3543, 0.0807, 0.4852], ["O", 0.0247, 0.4872, 0.7001], ["N", 0.7842, 0.4919, 0.7957], ["Hf", 0.4704, 0.9858, 0.8067], ["O", 0.2322, 0.5693, 0.5659], ["Hf", 0.8468, 0.6799, 0.8413], ["Hf", 0.1347, 0.2629, 0.3223], ["Ti", 0.4083, 0.261, 0.3831], ["O", 0.4031, 0.2484, 0.5215], ["Ti", 0.7008, 0.9517, 0.6162], ["O", 0.6587, 0.638, 0.6815], ["H", 0.0938, 0.2912, 0.2142], ["H", 0.8864, 0.1951, 0.2754], ["H", 0.2462, 0.3173, 0.2227], ["H", 0.2226, 0.4684, 0.2612], ["H", 0.0742, 0.6613, 0.8818], ["H", 0.6199, 0.6163, 0.8893], ["H", 0.9695, 0.3408, 0.8725], ["H", 0.2093, 0.2717, 0.9114]]}, "structure_after_r2scan": {"lattice_angstrom": [[11.424, 0.0, 0.0], [-5.712, 9.894, 0.0], [0.0, 0.0, 25.017]], "sites_fractional": [["W", 0.1542, 0.6267, 0.0576], ["Se", 0.8202, 0.2917, 0.9914], ["Se", 0.8212, 0.2918, 0.1252], ["W", 0.3208, 0.959, 0.0583], ["Se", 0.9857, 0.6261, 0.9918], ["Se", 0.9881, 0.6257, 0.1251], ["W", 0.1535, 0.1246, 0.0591], ["Se", 0.8211, 0.794, 0.9931], ["Se", 0.8203, 0.7913, 0.1261], ["W", 0.3208, 0.4597, 0.0581], ["Se", 0.985, 0.122, 0.9928], ["Se", 0.9874, 0.1265, 0.1257], ["W", 0.487, 0.7922, 0.0584], ["Se", 0.1541, 0.4591, 0.9909], ["Se", 0.1539, 0.461, 0.1238], ["W", 0.489, 0.2915, 0.0594], ["Se", 0.1536, 0.9591, 0.9915], ["Se", 0.1548, 0.9589, 0.1257], ["W", 0.6539, 0.6248, 0.0589], ["Se", 0.3225, 0.2916, 0.9931], ["Se", 0.3215, 0.2928, 0.125], ["W", 0.8191, 0.9583, 0.06], ["Se", 0.4882, 0.6258, 0.9915], ["Se", 0.4867, 0.6254, 0.1253], ["W", 0.6539, 0.1247, 0.0586], ["Se", 0.3215, 0.7933, 0.9909], ["Se", 0.32, 0.7919, 0.1249], ["W", 0.8204, 0.4584, 0.0588], ["Se", 0.488, 0.1257, 0.9917], ["Se", 0.4874, 0.1241, 0.1257], ["W", 0.9878, 0.7933, 0.0591], ["Se", 0.6534, 0.4574, 0.9925], ["Se", 0.655, 0.4588, 0.126], ["W", 0.9874, 0.2922, 0.0579], ["Se", 0.6544, 0.9585, 0.9918], ["Se", 0.6518, 0.958, 0.126], ["N", 0.8268, 0.289, 0.7422], ["O", 0.8236, 0.2663, 0.406], ["O", 0.3317, 0.8781, 0.7461], ["O", 0.9257, 0.2145, 0.3117], ["Hf", 0.8483, 0.3188, 0.6589], ["O", 0.0126, 0.3148, 0.632], ["O", 0.3722, 0.5238, 0.8387], ["O", 0.4961, 0.6294, 0.5399], ["Hf", 0.3271, 0.2722, 0.6002], ["Hf", 0.8139, 0.1385, 0.7972], ["Hf", 0.5222, 0.6041, 0.6205], ["O", 0.9312, 0.4969, 0.6065], ["Hf", 0.9949, 0.0612, 0.8583], ["Hf", 0.0505, 0.5399, 0.5403], ["N", 0.5249, 0.4252, 0.5954], ["O", 0.1615, 0.6266, 0.3861], ["O", 0.8402, 0.4921, 0.4112], ["O", 0.2588, 0.1912, 0.6759], ["O", 0.156, 0.2235, 0.5427], ["O", 0.6956, 0.6285, 0.8945], ["O", 0.5643, 0.1509, 0.4997], ["O", 0.3705, 0.1174, 0.6121], ["O", 0.3671, 0.9579, 0.5419], ["O", 0.8893, 0.6701, 0.6487], ["O", 0.6339, 0.0822, 0.3172], ["Ti", 0.3166, 0.6718, 0.3408], ["Ti", 0.3315, 0.595, 0.506], ["O", 0.3329, 0.3465, 0.3425], ["O", 0.3613, 0.8518, 0.3295], ["Ti", 0.1604, 0.1687, 0.7441], ["O", 0.6041, 0.9779, 0.5566], ["Hf", 0.7996, 0.616, 0.7275], ["Ti", 0.4098, 0.8035, 0.6892], ["N", 0.6729, 0.6362, 0.4572], ["O", 0.004, 0.8865, 0.8463], ["O", 0.7214, 0.1155, 0.6436], ["Hf", 0.5399, 0.4631, 0.5068], ["O", 0.8261, 0.9436, 0.5654], ["Hf", 0.7127, 0.3224, 0.4621], ["O", 0.9027, 0.8493, 0.4823], ["Hf", 0.8735, 0.6709, 0.4387], ["Hf", 0.9766, 0.9591, 0.395], ["O", 0.8986, 0.3814, 0.4966], ["O", 0.8136, 0.9306, 0.6717], ["Hf", 0.9863, 0.5159, 0.7834], ["Hf", 0.511, 0.9363, 0.482], ["Hf", 0.6695, 0.8114, 0.7312], ["O", 0.1694, 0.0031, 0.7474], ["Hf", 0.7293, 0.4886, 0.6037], ["O", 0.0807, 0.0858, 0.3383], ["O", 0.6478, 0.1674, 0.8233], ["O", 0.2761, 0.2568, 0.7942], ["O", 0.0177, 0.101, 0.454], ["O", 0.2755, 0.1812, 0.4319], ["Hf", 0.5437, 0.1003, 0.5926], ["O", 0.8294, 0.7627, 0.3767], ["O", 0.4814, 0.1514, 0.7458], ["O", 0.3098, 0.9718, 0.8419], ["Hf", 0.0037, 0.4509, 0.4233], ["N", 0.458, 0.7078, 0.7398], ["O", 0.603, 0.0294, 0.4115], ["O", 0.4484, 0.8264, 0.8424], ["Hf", 0.6505, 0.7641, 0.3993], ["N", 0.1329, 0.2494, 0.8857], ["O", 0.1916, 0.8774, 0.6553], ["Ti", 0.7083, 0.7698, 0.5108], ["O", 0.3421, 0.7424, 0.4726], ["N", 0.1801, 0.3413, 0.2421], ["N", 0.7682, 0.7398, 0.7782], ["Hf", 0.0148, 0.0212, 0.5287], ["N", 0.9964, 0.1273, 0.7834], ["Ti", 0.761, 0.1113, 0.3636], ["O", 0.2513, 0.6638, 0.6639], ["O", 0.6886, 0.2914, 0.6019], ["O", 0.0666, 0.835, 0.4059], ["O", 0.111, 0.7302, 0.5757], ["O", 0.2487, 0.5586, 0.291], ["O", 0.4355, 0.1529, 0.3448], ["N", 0.0118, 0.6966, 0.7415], ["Ti", 0.4676, 0.0134, 0.3604], ["O", 0.1873, 0.5623, 0.795], ["Hf", 0.1415, 0.8556, 0.8023], ["O", 0.7981, 0.9673, 0.3763], ["O", 0.7193, 0.4243, 0.6878], ["N", 0.048, 0.6497, 0.4739], ["Ti", 0.2034, 0.9089, 0.5805], ["O", 0.6654, 0.9737, 0.7624], ["Hf", 0.1895, 0.3723, 0.8182], ["O", 0.142, 0.4558, 0.4824], ["Hf", 0.669, 0.3055, 0.7647], ["N", 0.0274, 0.6637, 0.8454], ["O", 0.0444, 0.9365, 0.5962], ["O", 0.8272, 0.0586, 0.8675], ["Hf", 0.0692, 0.6734, 0.6642], ["O", 0.9738, 0.3485, 0.8347], ["N", 0.6289, 0.8451, 0.4681], ["N", 0.3564, 0.9688, 0.4325], ["O", 0.4582, 0.9812, 0.6578], ["Hf", 0.3286, 0.0499, 0.6943], ["O", 0.1699, 0.3531, 0.7333], ["Ti", 0.3731, 0.667, 0.8074], ["Hf", 0.1814, 0.295, 0.4641], ["O", 0.3282, 0.4472, 0.632], ["Ti", 0.1851, 0.7768, 0.43], ["O", 0.1776, 0.9908, 0.5137], ["O", 0.1002, 0.3388, 0.3948], ["O", 0.7198, 0.4578, 0.5179], ["O", 0.4722, 0.6804, 0.3656], ["O", 0.5521, 0.3489, 0.433], ["O", 0.367, 0.4564, 0.4705], ["Hf", 0.1723, 0.4499, 0.67], ["N", 0.72, 0.6702, 0.5742], ["Hf", 0.8555, 0.8168, 0.6239], ["N", 0.5545, 0.8032, 0.6436], ["Ti", 0.3542, 0.0886, 0.4861], ["O", 0.025, 0.4931, 0.7006], ["N", 0.7812, 0.499, 0.7953], ["Hf", 0.4693, 0.9909, 0.8062], ["O", 0.2376, 0.5794, 0.5653], ["Hf", 0.8385, 0.6805, 0.8422], ["Hf", 0.1368, 0.2727, 0.3266], ["Ti", 0.4092, 0.2702, 0.3827], ["O", 0.3994, 0.2573, 0.5218], ["Ti", 0.7007, 0.961, 0.6173], ["O", 0.6669, 0.6538, 0.6793], ["H", 0.105, 0.3096, 0.2145], ["H", 0.89, 0.2016, 0.276], ["H", 0.2585, 0.3379, 0.2243], ["H", 0.214, 0.4448, 0.2534], ["H", 0.0654, 0.6595, 0.8818], ["H", 0.6021, 0.5989, 0.8866], ["H", 0.9695, 0.3408, 0.8733], ["H", 0.2205, 0.2673, 0.9037]]}, "definitions": "The barrier for holes is the channel's valence edge less the insulator's, and that for electrons is the insulator's conduction edge less the channel's. By our own rule, the glass's valence edge passes over one filled level for every 20 anions, which in oxides usually puts it 0.2 to 0.7 eV under the highest, and with nitrogen can put it further. Its conduction edge passes over up to as many empty levels that are spread over fewer than ten atoms.", "run_times": ["r²SCAN and HSE06 on the channel in our DFT code, 2 runs (3 to 12 atoms): 24 to 45 s each on 16 vCPUs (AMD EPYC, Intel Xeon).", "melt, quench and vibrations of the glass with PET-MAD, 6 runs (104 atoms): 2,166 to 2,610 s each on 4 vCPUs (AMD EPYC).", "r²SCAN relaxation of the glass in our DFT code, 6 runs (104 atoms): 320 to 1,186 s each on 16 vCPUs (AMD EPYC, Intel Xeon).", "levels of the glass in our DFT code, once with HSE06 and twice with dielectric-dependent PBE0, 6 runs (104 atoms): 427 to 773 s each on 16 vCPUs (AMD EPYC, Intel Xeon).", "melt and quench of the film with PET-MAD, 16 runs (133 atoms): 2,144 to 3,457 s each on 4 vCPUs (AMD EPYC).", "relaxation of the sheet on the film with PET-MAD and D3, 16 runs (169 atoms): 366 to 717 s each on 4 vCPUs (AMD EPYC).", "r²SCAN+rVV10 relaxation of the stack in our DFT code, 16 runs (169 atoms): 132 to 255 s each on 16 vCPUs (AMD EPYC, Intel Xeon)."]}